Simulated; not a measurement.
{"formula": "SrCCl", "space_group": "C2/m", "property": "refractive index and optical absorption", "method": {"name": "r²SCAN by independent particles, moved to HSE06's gap, without excitons, local fields, phonons or spin–orbit coupling", "program": "dft", "known_error": "In our tests on 54 crystals with direct gaps over 1.2 eV, it missed the refractive index measured below the gap by 3% on average, while Abbe numbers were about a quarter too high, and absorption near the edge was often only half the measured."}, "notes": ["Local fields, which are strong in a molecule or a molecular ion, would lower the index most along its bonds, and can halve the birefringence.", "The onsets rest on HSE06's gap, which is too narrow in such halides, and leave out excitons, which lower a real edge and so take back part of that error. In our tests on five, that gap lay from 1.5 eV under the measured edge of absorption to 0.3 above it.", "Coordinates of k are in the reciprocal axes of the conventional cell.", "The remaining notes are on the crystal's structure and ground state.", "The gap in r²SCAN is typically 20 to 30% too narrow, by our tests."], "structure": {"cell": {"a": 8.649, "b": 4.375, "c": 7.522, "beta": 90.75}, "sites": [["Sr", "4i", 0.1607, 0, 0.2125], ["C", "4i", 0.4283, 0, 0.011], ["Cl", "4i", 0.1548, 0, 0.6374]], "relaxed_in": "r²SCAN", "starting_structure": "a calculated one from the Alexandria database"}, "values": {"refractive_index_at_long_wavelengths": 1.76, "electronic_permittivity": 3.11, "refractive_index_at_589_nm": 1.79, "refractive_index_at_589_nm_by_polarisation": {"nearly perpendicular to the ab plane": 1.75, "along b": 1.75, "at 6° from a": 1.89}, "birefringence_at_long_wavelengths": 0.126, "birefringence_at_589_nm": 0.14, "abbe_number": 37, "onset_of_direct_absorption_at_1_per_μm_eV": 5.55, "onset_above_band_gap_eV": 0.46, "onset_of_direct_absorption_at_10_per_μm_eV": 5.87, "direct_absorption_at_589_nm_per_μm": 0, "efficiency_of_an_ideal_solar_cell_0.5_μm_thick_by_direct_absorption_percent": 0.0}, "ground_state": {"method": "r²SCAN", "program": "dft", "energy_above_hull_meV_per_atom": 64, "magnetic_order": "none"}, "notes_on_the_results": {"notes": ["Every transition is moved up by 0.94 eV, which makes the least direct gap 5.38 eV, as in HSE06. The band gap in HSE06 is 5.09 eV, and without phonons nothing is absorbed between the two.", "The transition across r²SCAN's least direct gap, at the zone-boundary point k = (1, 0, 0), is forbidden or nearly so: its Kane energy 2|p|²/m is under 0.01 eV. The first transition at that point whose mean Kane energy is 1 eV or more lies 0.87 eV higher.", "Some polarisation reaches 1 per μm at 5.51 eV, and at 5.79 eV all of them do, a spread of 0.28 eV. The first polarisation lies at 14° from a and the last at 7° from c, 83° apart.", "Up to 12 eV, the mean ε₂, smoothed by 0.1 eV, has peaks of 3.4 at 6.5 eV, 4.0 at 8.6 eV, 4.2 at 9.9 eV and 4.0 at 10.6 eV."]}, "run_times": {"this_property": ["HSE06 single point with band energies (6 atoms, 50 k-points, bands at 4 k-points): 13 s on 16 vCPUs (Intel Xeon).", "r²SCAN single point with independent-particle optics (6 atoms, 120 k-points, 60-point k-mesh for the optics, 58 bands, k·p interpolation between the k-points): 46 s on 4 vCPUs (Intel Xeon).", "r²SCAN single point with independent-particle optics (6 atoms, 120 k-points, 1 k-point for the optics, 24 empty bands): 11 s on 4 vCPUs (Intel Xeon).", "Together these used 7.3 vCPU-minutes."]}}